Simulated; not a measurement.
{"formula": "C22H40N2O4", "space_group": "P-1", "property": "electric field gradients and quadrupole couplings", "method": {"name": "r²SCAN+rVV10", "program": "dft", "known_error": "In our tests on 74 crystals, 83 quadrupole couplings of various elements lay typically 10% from the measured ones, and within 25% four times in five, though small ones can be far off."}, "notes": ["The gradients are for atoms at rest. Vzz is the tensor's principal value of largest size. A coupling is the size of eQVzz/h, for the isotope's tabulated quadrupole moment Q (Stone, IAEA, INDC(NDS)-0833, 2021). A site's number counts its element's sites in the structure's order.", "Our tests had no ²H, and no ¹⁴N in a molecule. Where water or a CH₃, NH₃ or NH₄ group turns, a measured coupling is an average, and can be far smaller.", "The remaining notes are on the crystal's structure and ground state.", "In a crystal of molecules, the gap in r²SCAN+rVV10 was typically 35 to 45% narrower than by G₀W₀ in our tests."], "caution": "Some of these results are doubtful; see the notes after them.", "structure": {"cell": {"a": 5.402, "b": 6.75, "c": 15.539, "alpha": 92.29, "beta": 82.11, "gamma": 75.71}, "sites": [["C", "2i", 0.0328, 0.5154, 0.1442], ["C", "2i", 0.1698, 0.7561, 0.5581], ["C", "2i", 0.1796, 0.5363, 0.5792], ["C", "2i", 0.2175, 0.1829, 0.2118], ["C", "2i", 0.2278, 0.4018, 0.1968], ["C", "2i", 0.3356, 0.9008, 0.9725], ["C", "2i", 0.3676, 0.4527, 0.6416], ["C", "2i", 0.3744, 0.2318, 0.6604], ["C", "2i", 0.4244, 0.0811, 0.2648], ["C", "2i", 0.4302, 0.8591, 0.2806], ["C", "2i", 0.4666, 0.197, 0.9838], ["H", "2i", -0.0143, 0.5253, 0.6067], ["H", "2i", 0.0261, 0.1818, 0.2454], ["H", "2i", 0.0373, 0.8077, 0.5115], ["H", "2i", 0.084, 0.223, 0.9022], ["H", "2i", 0.1061, 0.862, 0.6165], ["H", "2i", 0.1992, 0.4932, 0.2589], ["H", "2i", 0.1814, 0.2227, 0.6902], ["H", "2i", 0.2048, 0.8196, 0.949], ["H", "2i", 0.2323, 0.4361, 0.5188], ["H", "2i", 0.2401, 0.0942, 0.1494], ["H", "2i", 0.2371, 0.8497, 0.3102], ["H", "2i", 0.3179, 0.55, 0.7028], ["H", "2i", 0.3604, 0.7707, 0.5296], ["H", "2i", 0.3943, 0.1701, 0.3278], ["H", "2i", 0.4199, 0.4082, 0.1652], ["H", "2i", 0.3851, 0.9114, 0.7682], ["H", "2i", 0.4184, 0.1363, 0.5986], ["H", "2i", 0.4365, 0.3561, 0.9691], ["H", "2i", 0.4377, 0.5389, 0.3866], ["H", "2i", 0.4735, 0.7668, 0.2182], ["O", "2i", 0.0538, 0.7044, 0.1328], ["O", "2i", 0.1284, 0.5558, 0.885], ["N", "2i", 0.3036, 0.0976, 0.9566]], "relaxed_in": "r²SCAN+rVV10", "starting_structure": "a measured one from the Crystallography Open Database"}, "values": {"sites": {"C1": {"Vzz_1e21_V_per_m2": 4.02, "asymmetry": 0.82}, "C2": {"Vzz_1e21_V_per_m2": 0.4, "asymmetry": 0.14}, "C3": {"Vzz_1e21_V_per_m2": -0.32, "asymmetry": 0.68}, "C4": {"Vzz_1e21_V_per_m2": 0.57, "asymmetry": 0.89}, "C5": {"Vzz_1e21_V_per_m2": 0.67, "asymmetry": 0.2}, "C6": {"Vzz_1e21_V_per_m2": 3.33, "asymmetry": 0.76}, "C7": {"Vzz_1e21_V_per_m2": -0.31, "asymmetry": 0.16}, "C8": {"Vzz_1e21_V_per_m2": -0.3, "asymmetry": 0.35}, "C9": {"Vzz_1e21_V_per_m2": -0.3, "asymmetry": 0.79}, "C10": {"Vzz_1e21_V_per_m2": -0.39, "asymmetry": 0.18}, "C11": {"Vzz_1e21_V_per_m2": 3.26, "asymmetry": 0.69}, "H1": {"Vzz_1e21_V_per_m2": 2.74, "asymmetry": 0.03, "isotope": "2H", "quadrupole_coupling_size_MHz": 0.189, "highest_NQR_line_MHz": 0.143}, "H2": {"Vzz_1e21_V_per_m2": 2.76, "asymmetry": 0.02, "isotope": "2H", "quadrupole_coupling_size_MHz": 0.191, "highest_NQR_line_MHz": 0.144}, "H3": {"Vzz_1e21_V_per_m2": 2.8, "asymmetry": 0.02, "isotope": "2H", "quadrupole_coupling_size_MHz": 0.194, "highest_NQR_line_MHz": 0.146}, "H4": {"Vzz_1e21_V_per_m2": 2.05, "asymmetry": 0.17, "isotope": "2H", "quadrupole_coupling_size_MHz": 0.142, "highest_NQR_line_MHz": 0.112}, "H5": {"Vzz_1e21_V_per_m2": 2.81, "asymmetry": 0.03, "isotope": "2H", "quadrupole_coupling_size_MHz": 0.194, "highest_NQR_line_MHz": 0.147}, "H6": {"Vzz_1e21_V_per_m2": 2.73, "asymmetry": 0.04, "isotope": "2H", "quadrupole_coupling_size_MHz": 0.189, "highest_NQR_line_MHz": 0.144}, "H7": {"Vzz_1e21_V_per_m2": 2.7, "asymmetry": 0.02, "isotope": "2H", "quadrupole_coupling_size_MHz": 0.187, "highest_NQR_line_MHz": 0.141}, "H8": {"Vzz_1e21_V_per_m2": 2.62, "asymmetry": 0.08, "isotope": "2H", "quadrupole_coupling_size_MHz": 0.181, "highest_NQR_line_MHz": 0.139}, "H9": {"Vzz_1e21_V_per_m2": 2.74, "asymmetry": 0.02, "isotope": "2H", "quadrupole_coupling_size_MHz": 0.189, "highest_NQR_line_MHz": 0.143}, "H10": {"Vzz_1e21_V_per_m2": 2.78, "asymmetry": 0.02, "isotope": "2H", "quadrupole_coupling_size_MHz": 0.192, "highest_NQR_line_MHz": 0.145}, "H11": {"Vzz_1e21_V_per_m2": 2.71, "asymmetry": 0.03, "isotope": "2H", "quadrupole_coupling_size_MHz": 0.188, "highest_NQR_line_MHz": 0.142}, "H12": {"Vzz_1e21_V_per_m2": 2.71, "asymmetry": 0.02, "isotope": "2H", "quadrupole_coupling_size_MHz": 0.187, "highest_NQR_line_MHz": 0.141}, "H13": {"Vzz_1e21_V_per_m2": 2.81, "asymmetry": 0.02, "isotope": "2H", "quadrupole_coupling_size_MHz": 0.195, "highest_NQR_line_MHz": 0.147}, "H14": {"Vzz_1e21_V_per_m2": 2.7, "asymmetry": 0.03, "isotope": "2H", "quadrupole_coupling_size_MHz": 0.187, "highest_NQR_line_MHz": 0.141}, "H15": {"Vzz_1e21_V_per_m2": 2.64, "asymmetry": 0.04, "isotope": "2H", "quadrupole_coupling_size_MHz": 0.182, "highest_NQR_line_MHz": 0.139}, "H16": {"Vzz_1e21_V_per_m2": 2.69, "asymmetry": 0.03, "isotope": "2H", "quadrupole_coupling_size_MHz": 0.186, "highest_NQR_line_MHz": 0.14}, "H17": {"Vzz_1e21_V_per_m2": 2.71, "asymmetry": 0.03, "isotope": "2H", "quadrupole_coupling_size_MHz": 0.187, "highest_NQR_line_MHz": 0.142}, "H18": {"Vzz_1e21_V_per_m2": 2.77, "asymmetry": 0.06, "isotope": "2H", "quadrupole_coupling_size_MHz": 0.192, "highest_NQR_line_MHz": 0.146}, "H19": {"Vzz_1e21_V_per_m2": 2.71, "asymmetry": 0.02, "isotope": "2H", "quadrupole_coupling_size_MHz": 0.188, "highest_NQR_line_MHz": 0.142}, "H20": {"Vzz_1e21_V_per_m2": 2.71, "asymmetry": 0.02, "isotope": "2H", "quadrupole_coupling_size_MHz": 0.187, "highest_NQR_line_MHz": 0.141}, "O1": {"Vzz_1e21_V_per_m2": 12.2, "asymmetry": 0.17, "isotope": "17O", "quadrupole_coupling_size_MHz": 7.56, "highest_NQR_line_MHz": 2.26}, "O2": {"Vzz_1e21_V_per_m2": -14.7, "asymmetry": 0.09, "isotope": "17O", "quadrupole_coupling_size_MHz": 9.11, "highest_NQR_line_MHz": 2.73}, "N": {"Vzz_1e21_V_per_m2": -9.15, "asymmetry": 0.46, "Vzz_axis": "at 59° to its shortest bond (to C)", "isotope": "14N", "quadrupole_coupling_size_MHz": 4.52, "highest_NQR_line_MHz": 3.91}}}, "ground_state": {"method": "r²SCAN+rVV10", "program": "dft", "energy_above_hull_meV_per_atom": 91, "magnetic_order": "none"}, "notes_on_the_results": {"notes": ["By Löwdin's projections, N's p orbital along the axis of Vzz holds 1.56 electrons, and the two across it 1.15 each on average. These counts move charge from anions to cations, so they compare only between sites with like neighbours, and to about 0.03 electron. In our tests such counts followed large changes of a gradient, but not always those of about 10%.", "Where the asymmetry is near 1, Vzz's sign and axis say little.", "The remaining notes are on the crystal's structure and ground state.", "Its volume ends 9% smaller than in the measured structure from which it began. The calculation leaves out thermal and zero-point expansion."]}, "run_times": {"this_property": ["r²SCAN+rVV10 single point with electric field gradients (68 atoms, 84 k-points): 28 s on 16 vCPUs (Intel Xeon).", "r²SCAN+rVV10 single point (68 atoms, 84 k-points): 36 s on 16 vCPUs (Intel Xeon).", "Together these used 17 vCPU-minutes."]}}